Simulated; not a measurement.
{"formula": "Nb2(PO4)3", "space_group": "C2/c", "property": "optical response and colour of a metal", "method": {"name": "r²SCAN", "program": "dft", "known_error": "In our tests on 21 metals, its reflectance near 633 nm missed the measured one by 4 percentage points in the median, but by 19 to 28 in copper, TiN and AuAl₂, and in an earlier test by 38 in VN."}, "notes": ["The spectrum is that of independent particles, without local fields or spin–orbit coupling. The free electrons' damping isn't calculated, but taken as 0.1 eV. The transitions between bands are smeared by 0.1 eV, and their lifetimes, which would smooth peaks and dips, are left out.", "A reflectance is a flat surface's at normal incidence, and the colour is that of its mirror reflection in daylight. They and ε are means over polarisations. The film is free-standing and has that mean ε, and the sunlight is AM1.5G. The sphere is far smaller than the wavelength, and a value for a range is a mean over photon energy.", "These are the figures of the magnetic order that is given, and can change much with that order. The plasma energy and colour can be far off if the moments are false.", "The lowest plasmon is taken as the first energy at which ε₁ rises through zero with an ε₂ under 2, or under 5 if that zero is sharp. The strongest peak of energy loss can lie far higher.", "The remaining notes are on the crystal's structure and ground state.", "Without a U, r²SCAN can turn an insulating oxide or halide with moments into a metal.", "r²SCAN can give a metal moments that are too large, or that the real one lacks, and can choose the wrong order."], "caution": "The crystal's structure or ground state is in some doubt; see the notes after the results.", "structure": {"cell": {"a": 15.166, "b": 8.751, "c": 8.925, "beta": 123.86}, "sites": [["Nb", "8f", 0.1073, 0.2491, 0.0757], ["P", "4e", 0, 0.4673, 0.25], ["P", "8f", 0.1404, 0.1114, 0.7449], ["O", "8f", 0.0465, 0.1822, 0.5738], ["O", "8f", 0.0653, 0.4318, 0.9176], ["O", "8f", 0.0768, 0.3682, 0.2331], ["O", "8f", 0.133, 0.138, 0.9064], ["O", "8f", 0.1421, 0.0625, 0.2191], ["O", "8f", 0.2429, 0.1789, 0.7789]], "relaxed_in": "r²SCAN", "starting_structure": "a measured one from the Crystallography Open Database"}, "values": {"unscreened_plasma_energy_of_free_electrons_eV": 0.55, "least_unscreened_plasma_energy_over_polarisations_eV": 0.17, "polarisation_of_plasmon_and_onset": "in the direction in which the crystal conducts best", "lowest_plasmon_eV": 0.8, "interband_onset_eV": null, "width_of_clear_window_above_plasmon_eV": 0.0, "reflectance_percent": {"450 nm": 9, "550 nm": 8, "633 nm": 7, "650 nm": 7}, "permittivity_at_633_nm": {"ε1": 3.0, "ε2": 0.0}, "interband_ε2": {"0.5 eV": 8.2, "0.75 eV": 1.8, "1 eV": 1.0, "1.25 eV": 0.04, "1.5 eV": 0.0, "2 eV": 0.0, "3 eV": 0.0, "5 eV": 4.3}, "colour_CIELAB": {"L*": 34, "a*": -1, "b*": -4, "C*": 4}, "sunlight_absorbed_by_an_opaque_piece_percent": 89, "daylight_through_a_10_nm_film_percent": 98, "width_of_hyperbolic_range_eV": 0.14, "absorption_of_a_small_sphere_in_water_um2_per_um3": {"400 to 700 nm": 0.01, "700 to 1350 nm": 2.0}, "mean_interband_ε2_from_800_to_2500_nm": 1.5}, "ground_state": {"method": "r²SCAN", "program": "dft", "energy_above_hull_meV_per_atom": 0, "magnetic_order": "ferromagnetic", "kind_of_order_is_decided_in_this_method": false}, "notes_on_the_results": {"notes": ["The free electrons' plasma energy is 0.55 eV (0.9 nearly perpendicular to the bc plane, 0.3 at 3° from c and 0.2 along b). The plasmon is given for light polarised in the direction in which the crystal conducts best. With the transitions between bands, the lowest plasmon lies at 0.80 eV, where that polarisation's ε₁ rises through zero and ε₂, with the free electrons' part, is 1.5.", "Up to 8 eV, the mean ε₂ of the transitions between bands has a local peak of 4.4 at 4.9 eV. For light polarised in the direction in which the crystal conducts best, the ε₂ of the transitions between bands is already over 1 at 0.3 eV, the lowest energy that is looked at, so no onset is given. But it falls under 1 higher up. Counting only energies below 5 eV, it stays there longest from 0.94 eV, and that stretch ends at 4.12 eV. It is over 1 at the plasmon, so no clear window, in which it would stay under 1, opens there.", "At 633 nm, depending on the polarisation, the reflectance runs from 5 to 9%, a contrast of 4 points.", "Between 0.5 and 5 eV, a small sphere of it in water absorbs with its most prominent peak at 0.80 eV, where its cross-section for each volume is 13 μm² per μm³ and ε is −2.8 + 2.5i for the polarisation that absorbs most. By 5 eV that cross-section has risen further, to 38. The sphere's plasmon needs ε₁ near −3.5 and a small ε₂.", "From 0.68 eV to 0.82 eV the crystal is hyperbolic: ε₁ is negative for one polarisation and positive for another, and in both larger in size than ε₂. The loss matters least at 0.76 eV, where ε is −3.8 + 3.0i at 19° from c and 2.2 + 0.90i along b. Its lower end is set by the negative ε₁, and just beyond it ε is −6.1 + 6.3i at 16° from c. Its upper end is set by the negative ε₁, and just beyond it ε is −2.2 + 2.3i at 24° from c.", "The remaining notes are on the crystal's structure and ground state.", "The crystal's relaxation began in space group R-3c with 34 atoms in the primitive cell, and didn't keep that symmetry.", "The magnetic order is undecided, since the lowest states are too close to rank with confidence.", "The ground state's Fermi level lies about 0.2 eV above a gap of about 3.4 eV, with 2 electrons between them for every 34 atoms."]}, "run_times": {"this_property": ["r²SCAN single point with independent-particle optics (34 atoms, 200 k-points, 170 empty bands, spin-polarised): 7.3 h on 16 vCPUs (AMD EPYC)."]}}